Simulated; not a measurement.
{"formula": "FeScF6", "space_group": "R-3", "property": "relaxed structure and formation energy", "method": {"name": "r²SCAN+U (U = 2.5 eV on Fe)", "program": "dft", "known_error": "On oxides and halides with a U in our tests, it missed measured formation enthalpies by 0.03 eV per atom and volumes by 1% on average. Its competing phases and elements may have used any of our builds. Put on one zero, their energies agreed within 0.13 meV per atom in nine of ten, but about one magnetic run in fifty ended in another state."}, "notes": ["A learned potential took the relaxation's first steps, and DFT finished it. No distortion of lower symmetry was looked for, except any that an order of spins or orbitals brings, so the crystal may be unstable against one.", "The hull is built from a list of measured and predicted phases of these elements, in the same method. Most of those were relaxed by a learned potential and then loosely by DFT, which in a few left the potential's cell as it was.", "The energies of the metals with a U, and of O₂, F₂ and Cl₂, each have a shift that is fitted to measured formation enthalpies.", "In our tests on fluorides of Cr and Co, the method favoured the metal's higher valence by about 0.2 eV per metal atom, which bears on the energy above the hull.", "The formation energy is relative to Fe's fitted energy, hcp Sc (ferromagnetic in r²SCAN, unlike the real metal; the moments lower that metal by about 40 meV per Sc atom) and F₂'s fitted energy.", "Its gap is called direct or indirect in the zone of the magnetic cell, which is twice as large as the crystal's primitive cell and folds its bands.", "In our tests on five chlorides and bromides, the gap in r²SCAN with a U was up to 1.5 eV too narrow. We have tested no fluoride, whose gap may be several eV too narrow.", "r²SCAN+U can choose the wrong magnetic order, or give one to a crystal that really has none."], "values": {"formation_energy_eV_per_atom": -3.447, "energy_above_hull_meV_per_atom": 8, "band_gap_eV": 4.24, "gap_is_direct": true, "least_direct_gap_eV": 4.24, "density_g_per_cm3": 3.18, "volume_Å3_per_atom": 14.02, "magnetic_order": "antiferromagnetic", "kind_of_order_is_decided_in_this_method": true, "net_moment_μB_per_formula_unit": 0.0, "dimensions_of_bonding": 3, "is_polar": false, "nearest_neighbours_Å": {"Fe–F": 1.94, "Sc–F": 2.02}, "neighbours": {"Fe": "6 F at 1.94 Å [FeF₆ octahedron]", "Sc": "6 F at 2.02 Å [ScF₆ octahedron]", "F": "1 Fe at 1.94 Å and 1 Sc at 2.02 Å (Fe–F–Sc 151°)"}, "shortest_distances_of_other_pairs_Å": {"Fe–Sc": 3.83}, "lowest_mixture_of_other_formulas": [{"formula": "FeF3", "space_group": "R-3c", "share_of_atoms": 0.5, "formation_energy_eV_per_atom": -2.638, "structure_is_from": "the Materials Project"}, {"formula": "ScF3", "space_group": "Pm-3m", "share_of_atoms": 0.5, "formation_energy_eV_per_atom": -4.272, "structure_is_from": "the Materials Project"}], "energy_above_that_mixture_meV_per_atom": 8}, "structure": {"cell": {"a": 5.321, "c": 13.724}, "sites": [["Fe", "3a", 0, 0, 0], ["Sc", "3b", 0, 0, 0.5], ["F", "18f", 0.0076, 0.4121, 0.7483]], "relaxed_in": "r²SCAN+U (U = 2.5 eV on Fe)", "before_relaxation": {"source": "a calculated one, made by putting other elements into a structure from the Materials Project or the Crystallography Open Database and relaxing it with the learned potential PET-OMat", "space_group": "R-3", "cell": {"a": 5.545, "c": 13.77}, "sites": [["Fe", "3a", 0, 0, 0], ["Sc", "3b", 0, 0, 0.5], ["F", "18f", 0.0069, 0.4457, 0.7484]]}}, "notes_on_the_results": {"notes": ["Through its 6 F, Fe shares corners with 6 Sc. Through its 6 F, Sc shares corners with 6 Fe.", "Another structure of this formula, one from Alexandria in space group Fm-3m, lies 4 meV per atom above the crystal, which counts as a tie, and its volume is about 10% larger.", "Occupations of the d shells' natural orbitals, out of 1 for each spin, with U = 2.5 eV on Fe: Fe, majority 0.99 × 5 and minority 0.19 × 2, 0.08, 0.07 × 2."]}, "run_times": {"relaxation_and_ground_state": ["r²SCAN+U single point, 9 runs: from 6 s (8 atoms, 98 k-points, spin-polarised) to 16 s (8 atoms, 392 k-points, spin-polarised) on 4 vCPUs (AMD EPYC), summing to 76 s.", "r²SCAN+U single point, 3 runs (16 atoms, spin-polarised): from 8 s (54 k-points, light settings) to 11 s (196 k-points) on 16 vCPUs (AMD EPYC), summing to 28 s.", "r²SCAN+U relaxation (8 atoms, 98 k-points, spin-polarised, 7 steps): 18 s on 4 vCPUs (AMD EPYC).", "r²SCAN+U single point with band energies, 2 runs (16 atoms, 196 k-points, spin-polarised): 9 s (bands at 17 k-points) and 16 s (bands at 48 k-points) on 16 vCPUs (AMD EPYC).", "Together these used 20 vCPU-minutes."]}}